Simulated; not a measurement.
{"formula": "Ba2LaBiO6", "space_group": "C2/m", "property": "point defect", "of": {"defect": "K on Ba's site"}, "method": {"name": "DD-RSH-CAM supercell at one k-point, with the atoms held where r²SCAN left them after a search in PBEsol, and corrected for its size", "program": "VASP 6.6.1, with our DFT code for the band gap and the permittivities, and pydefect 0.10.1 for the correction", "known_error": "Four deep acceptors' levels were 0.4 to 1.2 eV deeper than measured."}, "notes": ["Charges from +3 to −1 were calculated, in a supercell of 60 atoms whose images lie 10.7 Å apart. There, at one mean-value k-point, away from Γ, VASP relaxed 13 defect structures with PBEsol, and then, with r²SCAN, the best at each charge that the defect held. A relaxation stops, often at its first step in the second functional, once it is predicted to gain under 4 meV more in the first or 8 meV in the second, and that gain is counted. One that runs out of steps may have up to 50 meV left. The size correction (after Kumagai and Oba) uses a static permittivity of 19 to 29 by axis.", "This K has no valence electron left to give once the defect's charge is −1, so at +1 the further holes are on the host's atoms, some of which may have formed a new bond. Only the nearest neighbours are listed, so longer bonds may be left out.", "In our tests on nine oxides of Zn, Cd or main-group metals, DD-RSH-CAM's gap was always wider than the measured one, by 0.7 eV on average. So this gap may be too wide, and levels may lie nearer one edge or both than is given.", "The remaining notes are on the crystal's structure and ground state.", "The gap in r²SCAN is typically 20 to 30% too narrow, by our tests."], "caution": "Some of these results are doubtful; see the notes after them.", "structure": {"cell": {"a": 10.715, "b": 6.205, "c": 6.27, "beta": 125.11}, "sites": [["Ba", "4i", 0.2475, 0, 0.739], ["La", "2a", 0, 0, 0], ["Bi", "2d", 0, 0.5, 0.5], ["O", "4i", 0.266, 0, 0.1887], ["O", "8j", 0.043, 0.2613, 0.3099]], "relaxed_in": "r²SCAN", "starting_structure": "a calculated one from the Materials Project"}, "values": {"host_band_gap_eV": 4.63, "stable_charges": [2, 1, -1], "transition_levels": [{"charges": "+2/+1", "above_valence_band_eV": 1.41, "below_conduction_band_eV": 3.22}, {"charges": "+1/-1", "above_valence_band_eV": 1.61, "below_conduction_band_eV": 3.02}]}, "ground_state": {"method": "r²SCAN", "program": "our DFT code", "energy_above_hull_meV_per_atom": 0, "magnetic_order": "none"}, "notes_on_the_results": {"notes": ["VASP then ran DD-RSH-CAM on five of the defect's structures and on the perfect cell, with the atoms held. Those are the states that were stable in r²SCAN or might become so, and the hybrid hasn't tested any other charge. The valence-band top is the perfect cell's highest level, moved by r²SCAN's step from its k-point to the true top, and the gap of 4.6 eV is DD-RSH-CAM's by our DFT code. These values leave out spin–orbit coupling, which narrows the ground state's gap by 0.03 eV. DD-RSH-CAM's share of exact exchange falls from 100% at short range to 22% at long range, which is the inverse of the crystal's electronic permittivity, and is half way between at 0.4 Å.", "As the Fermi level rises through the gap, the defect's charge goes from +2 to +1, then −1. (+2/+1) lies 1.41 eV above the valence-band top and 3.22 eV below the conduction-band bottom. (+1/−1) lies 1.61 eV above the valence-band top and 3.02 eV below the conduction-band bottom. It takes more than one electron at once (negative U), and there the charge 0 lies 0.22 eV higher.", "Counting from the valence-band top, the study from r²SCAN's energies, in HSE06's gap of 3.5 eV, has (+2/0) unsettled at 0.70 eV; (0/−1) at 0.85 eV. That puts (0/−1) 2.65 eV below HSE06's conduction-band bottom. That study's energy at a charge of 0 isn't plain r²SCAN's, whose self-interaction tends to spread a carrier. The trapped hole's energy is taken from its orbital, as calculated in the same structure without that carrier.", "At a charge of −1, it has 9 O at 2.83 to 3.41 Å, where Ba had 9 O at 2.71 to 3.36 Å. At a charge of +1, it has 7 O at 2.60 to 3.15 Å, where Ba had 7 O at 2.71 to 3.15 Å (of which 1 O is now 3.80 Å away), and lies 0.4 Å off the site, and one O atom has moved 1.7 Å off its site. At a charge of +2, with one unpaired electron and 92% of the atoms' spin on two O, it has 7 O at 2.61 to 3.06 Å, where Ba had 7 O at 2.71 to 3.15 Å (of which 1 O is now 3.89 Å away), and lies 0.5 Å off the site, and one O atom has moved 1.7 Å off its site.", "At a charge of +2, DD-RSH-CAM leaves a force of 3.0 eV/Å, net of any in the perfect cell, on an atom, so that state might gain up to some tenths of an eV by relaxing. With self-interaction taken out, the study in r²SCAN traps a hole 0.85 eV from the valence-band top, at a charge of 0. Methods can differ by half an eV or more on such a carrier, even on one structure."]}, "run_times": {"this_property": ["Our DFT code, r²SCAN DFPT permittivity and Born charges with their ground state (10 atoms, 96 k-points, further k-points of its own for the field's response): 19 s on 16 vCPUs (AMD EPYC).", "Our DFT code, RPA@r²SCAN dielectric matrix at one q-point with its ground state (10 atoms, 4 k-points, 711 empty bands, 150 eV screening cutoff): 15 s on 16 vCPUs (AMD EPYC).", "Our DFT code, DD-RSH-CAM single point (10 atoms, 60 k-points): 68 s on 16 vCPUs (AMD EPYC).", "Our DFT code, DD-RSH-CAM's screened stand-in single point with band energies (10 atoms, 60 k-points, bands at 6 k-points): 2.1 min on 16 vCPUs (AMD EPYC).", "Our DFT code, r²SCAN single point (10 atoms, 60 k-points): 8 s on 4 vCPUs (AMD EPYC).", "Our DFT code, HSE06 single point with band energies (10 atoms, 60 k-points, bands at 6 k-points): 86 s on 16 vCPUs (AMD EPYC).", "Our DFT code, r²SCAN single point with band energies (10 atoms, 5×5×5 k-mesh, bands at 4 k-points): 12 s on 4 vCPUs (AMD EPYC).", "Our DFT code, r²SCAN DFPT Γ-point phonons, permittivity and Born charges with their ground state (10 atoms, 96 k-points, further k-points of its own for the field's response): 30 s on 16 vCPUs (AMD EPYC).", "pydefect, finite-size charge corrections, 27 runs: 2 to 3 s each on 4 vCPUs, summing to 61 s.", "Its runs, timed or not, include those on the perfect crystal, and the semilocal search for the defect's structures."]}}